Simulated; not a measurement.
{"formula": "Mn3Pd4Ag", "space_group": "Pmmm", "property": "relaxed structure and formation energy", "method": {"name": "r²SCAN", "program": "dft", "known_error": "On magnetic metals in our tests, it missed measured formation enthalpies by 0.08 eV per atom and volumes by 2% on average. Its competing phases and elements may have used any of our builds. Put on one zero, their energies agreed within 0.13 meV per atom in nine of ten, but about one magnetic run in fifty ended in another state."}, "notes": ["A learned potential took the relaxation's first steps, and DFT finished it. No distortion of lower symmetry was looked for, except any that an order of spins or orbitals brings, so the crystal may be unstable against one.", "The hull is built from a list of measured and predicted phases of these elements, in the same method. Most of those were relaxed by a learned potential and then loosely by DFT, which in a few left the potential's cell as it was.", "In our tests the cohesive energies of 22 transition metals missed by 0.4 eV per atom on average, and a compound carries its elements' errors in proportion.", "The states at the Fermi level are averaged over about 0.1 eV.", "A label such as Mn1 counts that element's sites, in the structure's order.", "The formation energy is relative to antiferromagnetic δ-Mn (lower in r²SCAN than its usual form), fcc Pd (ferromagnetic in r²SCAN, unlike the real metal; the moments lower that metal by about 10 meV per Pd atom) and fcc Ag.", "Our list of phases has no other structure of this formula, so none was compared.", "r²SCAN can give a metal moments that are too large, or that the real one lacks, and can choose the wrong order.", "r²SCAN's large moments on Mn made several metals' volumes over 5% too large in our tests."], "values": {"formation_energy_eV_per_atom": -0.44, "energy_above_hull_meV_per_atom": 12, "cohesive_energy_eV_per_atom": 4.06, "band_gap_eV": 0.0, "states_at_fermi_level_per_eV_per_atom": 0.21, "unenhanced_sommerfeld_coefficient_mJ_per_K2_per_mol_of_atoms": 0.48, "density_g_per_cm3": 9.6, "volume_Å3_per_atom": 15.1, "magnetic_order": "ferrimagnetic", "kind_of_order_is_decided_in_this_method": true, "net_moment_μB_per_formula_unit": 4.68, "dimensions_of_bonding": 3, "is_polar": false, "nearest_neighbours_Å": {"Mn–Pd": 2.68, "Pd–Ag": 2.73}, "neighbours": {"Mn1": "8 Pd (4 at 2.68 and 4 at 2.73 Å) and 4 Mn at 2.89 Å [cuboctahedron]", "Mn2": "8 Pd (2 at 2.72 and 6 at 2.73 Å), 2 Ag at 2.88 Å and 2 Mn at 2.89 Å [cuboctahedron]", "Pd1": "8 Mn at 2.73 Å and 4 Pd at 2.83 Å [cuboctahedron]", "Pd2": "4 Mn at 2.72 Å, 4 Ag at 2.73 Å and 4 Pd at 2.93 Å [cuboctahedron]", "Pd3": "6 Mn (2 at 2.68 and 4 at 2.73 Å), 2 Ag at 2.78 Å and 4 Pd (2 at 2.83 and 2 at 2.93 Å) [cuboctahedron]", "Ag": "8 Pd (4 at 2.73 and 4 at 2.78 Å) and 4 Mn at 2.88 Å [cuboctahedron]"}, "shortest_distances_of_other_pairs_Å": {"Ag–Ag": 3.63}, "lowest_mixture_of_other_formulas": [{"formula": "Mn7Pd9", "space_group": "I4/mmm", "share_of_atoms": 0.857, "formation_energy_eV_per_atom": -0.521, "structure_is_from": "the Materials Project"}, {"formula": "PdAg7", "space_group": "Fm-3m", "share_of_atoms": 0.143, "formation_energy_eV_per_atom": -0.039, "structure_is_from": "Alexandria"}], "energy_above_that_mixture_meV_per_atom": 12}, "structure": {"cell": {"a": 3.635, "b": 4.08, "c": 8.144}, "sites": [["Mn", "1a", 0, 0, 0], ["Mn", "2r", 0, 0.5, 0.2509], ["Pd", "1f", 0.5, 0.5, 0], ["Pd", "1h", 0.5, 0.5, 0.5], ["Pd", "2s", 0.5, 0, 0.2415], ["Ag", "1c", 0, 0, 0.5]], "relaxed_in": "r²SCAN", "before_relaxation": {"source": "a calculated one from the Alexandria database", "space_group": "Pmmm", "cell": {"a": 3.554, "b": 4.183, "c": 8.334}, "sites": [["Mn", "1a", 0, 0, 0], ["Mn", "2r", 0, 0.5, 0.2535], ["Pd", "1f", 0.5, 0.5, 0], ["Pd", "1h", 0.5, 0.5, 0.5], ["Pd", "2s", 0.5, 0, 0.2411], ["Ag", "1c", 0, 0, 0.5]]}}, "run_times": {"relaxation_and_ground_state": ["The learned potential PET-OMat, first guess at the structure, which DFT may not use (8 atoms): 13 s on 4 vCPUs (AMD EPYC).", "r²SCAN single point, 13 runs (8 atoms, spin-polarised): from 12 s (80 k-points) to 29 s (378 k-points, light settings) on 4 vCPUs (AMD EPYC), summing to 5.0 min.", "r²SCAN single point, 20 runs (spin-polarised): from 13 s (8 atoms, 700 k-points) to 25 s (16 atoms, 180 k-points, light settings) on 16 vCPUs (AMD EPYC), summing to 5.9 min.", "r²SCAN relaxation, 3 runs (8 atoms, spin-polarised): from 13 s (336 k-points, 6 steps) to 16 s (700 k-points, 4 steps) on 16 vCPUs (AMD EPYC), summing to 44 s.", "r²SCAN single point with band energies (8 atoms, 700 k-points, bands at 324 k-points, spin-polarised): 22 s on 16 vCPUs (AMD EPYC).", "Together these used 2.2 vCPU-hours."]}}